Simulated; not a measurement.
{"formula": "Ag2CdO4", "space_group": "I4_1/amd", "property": "band gap", "method": {"name": "HSE06, without phonons or spin–orbit coupling, but for the values that name the coupling", "program": "dft", "known_error": "In our one test on a compound with trivalent Cu, Ag or Au, the mixed-valent AgO, HSE06's gap was a few tenths of an eV narrower than the measured one, though it often overstates other metals' gaps between d levels."}, "notes": ["HSE06's band edges were sought on its k-mesh, at points where the ground state's bands lie at or near their edges, and where its own levels pointed to a narrower gap. So a place that symmetry doesn't fix is usually taken from those bands, and is only rough.", "Coordinates of k are in the reciprocal axes of the conventional cell."], "values": {"band_gap_eV": 1.98, "gap_type": "indirect", "valence_top_at": "Γ", "conduction_bottom_at": "near k = (0.48, 0.45, 0.5)", "least_direct_gap_eV": 2.27, "least_direct_gap_at": "near k = (0.42, 0.41, 0.47)", "band_gap_with_spin_orbit_eV": 1.98}, "structure": {"origin_choice": 2, "cell": {"a": 5.91, "c": 11.531}, "sites": [["Ag", "8c", 0, 0, 0], ["Cd", "4b", 0, 0.25, 0.375], ["O", "16h", 0, 0.02, 0.7554]], "relaxed_in": "r²SCAN", "starting_structure": "a calculated one from the Materials Project"}, "ground_state": {"method": "r²SCAN", "program": "dft", "energy_above_hull_meV_per_atom": 117, "band_gap_eV": 0.82, "magnetic_order": "none"}, "notes_on_the_results": {"notes": ["Spin–orbit coupling doesn't change the gap in r²SCAN on this structure, and so is taken not to change HSE06's.", "In hindsight, the test on AgO probably shows no error of HSE06's.", "The remaining notes are on the crystal's structure and ground state.", "The crystal lies 117 meV per atom above another structure of this formula, one built by analogy with a form of Cu₂CdO₄, in space group I4_1/a."]}, "run_times": {"this_property": ["HSE06 single point with band energies (14 atoms, 75 k-points, bands at 5 k-points): 86 s on 16 vCPUs (Intel Xeon).", "r²SCAN+SOC single point with band energies (14 atoms, 75 k-points, with a search for the band edges over many further k-points): 12 s on 16 vCPUs (AMD EPYC).", "Together these used 26 vCPU-minutes.", "Of these, the runs added for a study of the band edges with spin–orbit coupling (methods run: r²SCAN+SOC) used 3.2 vCPU-minutes.", "A calculation may also rest on runs that weren't added for it."]}}